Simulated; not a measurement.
{"formula": "CsEuZnTe3", "space_group": "Cmcm", "property": "orbital make-up of the electronic states", "method": {"name": "r²SCAN+rVV10, with Löwdin's projections of the states", "program": "our DFT code", "known_error": "In our tests on 61 crystals, our DFT code and VASP agreed within 0.05 eV on a centre and 1 point on a share nine times in ten, but another choice of orbitals often changes a share by 10 to 60% of itself, and typically moves a centre by 0.1 eV, or by 0.3 for an early metal's d and 0.7 for a metal's p."}, "notes": ["Our DFT code projects the states on free atoms' orbitals, made orthogonal by Löwdin's method, and our own script averages over energy, so counts and shares are approximate.", "A shell's centre is the mean energy of the middle 80% of its filled states, over all its element's atoms, and its marks are the means around their 10% and 90% points. Its count includes its share of the bonds, so a formally empty shell has one too.", "In our tests against measurement (in arXiv:1505.05245 and arXiv:2007.11150), r²SCAN put the d states of Zn and Cd 1.6 to 3.2 eV too high.", "Energies are from the Fermi level, and states are counted down to −12 eV, or −17 for Cs 5p, Eu 5d, Zn 3d, Te 5s and Te 5p. A shell may have gaps between its marks, so its centre is a mean and needn't be a level. Weight in a distant band can pull a mark far out, and the centre too.", "Densities of states are of both spins, and are converged to about 5%, except beside narrow peaks and in dips. Those at the Fermi level are averaged over about 0.1 eV, so beside a steep edge they take in its tail.", "The empty d shell of Cs isn't projected on, though those of Ca, Sr and Ba are. So the other atoms' figures take in part of that weight, and can read up to about a fifth higher than they would beside one of those three.", "The rest of the states lies in shells that aren't named, such as most elements' outer s, or in no orbital, as between the atoms. Most metals' empty p shells aren't projected on, so their neighbours' counts and shares take in part of that weight.", "The d shell of Eu is wide enough to take in part of the neighbours' states, so its weight in the filled states and at the Fermi level can be too high.", "These states are calculated without spin–orbit coupling, which would split Cs 5p, Eu 4f and Te 5p.", "The remaining notes are on the crystal's structure and ground state.", "r²SCAN puts Eu's filled 4f levels too high, which narrows the gap of a compound of divalent Eu or closes it, and its volume can be 5% too small."], "caution": "The crystal's structure or ground state is in some doubt; see the notes after the results.", "structure": {"cell": {"a": 4.444, "b": 16.585, "c": 11.994}, "sites": [["Cs", "4c", 0, 0.2601, 0.25], ["Eu", "4a", 0, 0, 0], ["Zn", "4c", 0, 0.5433, 0.25], ["Te", "4c", 0, 0.9456, 0.25], ["Te", "8f", 0, 0.3727, 0.5629]], "relaxed_in": "r²SCAN+rVV10", "starting_structure": "a calculated one, made by putting other elements into a structure from the Materials Project or the Crystallography Open Database and relaxing it with the learned potential PET-OMat"}, "values": {"filled_shells": {"Cs 5p": {"electrons_per_atom": 6.0, "centre_eV": -8.25, "lower_mark_eV": -8.4, "upper_mark_eV": -8.2}, "Eu 5d": {"electrons_per_atom": 1.8, "centre_eV": null, "lower_mark_eV": null, "upper_mark_eV": -0.8}, "Eu 4f": {"electrons_per_atom": 6.6, "centre_eV": -0.61, "lower_mark_eV": -1.0, "upper_mark_eV": -0.3}, "Zn 3d": {"electrons_per_atom": 10.0, "centre_eV": -6.62, "lower_mark_eV": -6.7, "upper_mark_eV": -6.6}, "Te 5s": {"electrons_per_atom": 1.8, "centre_eV": -10.25, "lower_mark_eV": -10.8, "upper_mark_eV": -8.2}, "Te 5p": {"electrons_per_atom": 4.7, "centre_eV": -1.51, "lower_mark_eV": -3.3, "upper_mark_eV": -0.5}}, "states_at_the_fermi_level_per_eV_per_atom": 0.52, "mean_states_per_eV_per_atom_in_ranges_from_the_fermi_level": {"−1.5 to 0 eV": 1.73, "−0.3 to 0 eV": 0.78, "0 to 0.3 eV": 0.47, "0 to 1.5 eV": 0.11}, "shares_at_the_fermi_level_percent": {"Eu 4f": 52, "Te 5p": 44, "Eu 5d": 2, "the rest": 2}, "states_at_the_fermi_level_per_eV_per_atom_of_its_element": {"Eu 5d": 0.061, "Eu 4f": 1.62, "Zn 3d": 0.012, "Te 5s": 0.002, "Te 5p": 0.45}}, "ground_state": {"method": "r²SCAN+rVV10", "program": "our DFT code", "energy_above_hull_meV_per_atom": 33, "magnetic_order": "antiferromagnetic", "kind_of_order_is_decided_in_this_method": false}, "notes_on_the_results": {"notes": ["Part of Eu 5d lies far down, among the s bands, which pull its lower mark down to −10.2 eV, and can pull its centre too, which comes out at −3.05 eV, so neither is given as a value.", "Within 1.5 eV of the Fermi level the density of states, per eV and atom and averaged over about 0.1 eV, is highest (2.95) at −0.50 eV. It stays above half of that from −1.03 to −0.38 eV. Within 1.5 eV of the Fermi level it is lowest (0.000) at +1.40 eV.", "The remaining notes are on the crystal's structure and ground state.", "The magnetic order is undecided, since the lowest states are too close to rank with confidence.", "r²SCAN+rVV10 can choose the wrong magnetic order in a metal."]}, "run_times": {"this_property": ["Our DFT code, r²SCAN+rVV10 single point with density of states (24 atoms, 72 k-points, 360-point k-mesh for the density of states, spin-polarised): 6.0 min on 16 vCPUs (Intel Xeon)."]}}